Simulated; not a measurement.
{"material": "amorphous C₄₀Si₃₆N₂₄ at 2.122 g/cm³", "family": "covalent amorphous films", "design": {"base": "C", "second": "N", "second_percent": 24, "third": "Si", "third_percent": 36, "fourth": null, "fourth_percent": 0, "packing": 73}, "nominal_atomic_percent": {"C": 40.0, "N": 24.0, "Si": 36.0}, "method": "One cell of this glass, which learned potentials quenched from the melt and DFT then relaxed. One cell's values scatter about the glass's. Springs hindered gas molecules from forming while it was hot, and where there is Si they also hinder any O from bonding to C or H. The density is an input. So fast a quench leaves far more dangling bonds than a real film has, and the composition may really crystallise or unmix. VASP then calculated the cells in r²SCAN+rVV10 at one k-point, without spin. A cell counts as relaxed if no force is over 0.15 eV/Å. A learned potential proposes how the ions follow a strain or a field, and directions in which it slides are pinned. That can leave one cell's modulus a fifth too high. The moduli are Voigt's averages, an upper bound. Neighbours are counted within 0.4 Å of the sum of their covalent radii but not across four-membered rings, and their means are over the atoms other than hydrogen. The mean bond length averages each kind of bond's median, and leaves out bonds to hydrogen. The formation energy is from the elements' crystals and molecules, whose runs had their own cutoff and k-meshes, with no correction. The electrons' responses are plain r²SCAN's. The spectrum is of independent electrons on a finer mesh, with the empty bands raised by HSE06's shift. The index is at 633 nm, from ε∞ in a finite field, with that spectrum's dispersion. A defect's absorption can pull a cell's index below √ε∞.", "check_against_measurements": {"summary": "Against measurements on deposited films, at their measured densities, this method's mean error, and its root-mean-square error in a change, were: Young's modulus 15% high and 31% (9 cases, and 4 with no value); index 31% high and 76% (10 cases, and 7 with no value); dielectric constant κ 4% low and 23% (13 cases, and 1 with no value). Over amorphous materials of all sorts, they were 1% high and 2% for 50 bond lengths, and 1% high and 13% for 53 coordination numbers. The index did no better than predicting no change. No formation energy or thermal conductivity was compared.", "properties": {"Young's modulus": {"bar": "missed, with an error in a change of 31%, against a bar of 22% and 143% for predicting no change", "least_change_taken_as_resolved": "37%"}, "dielectric constant κ": {"bar": "missed, with an error in a change of 23%, against a bar of 15% and 40% for predicting no change", "least_change_taken_as_resolved": "27%"}, "mean bond length": {"bar": "missed, with an error in a change of 2.7% among films, against a bar of 2% and 22% for predicting no change", "least_change_taken_as_resolved": "4%"}, "mean coordination number": {"bar": "missed, with an error in a change of 13% (15% among films), against a bar of 10% and 69% for predicting no change", "least_change_taken_as_resolved": "17%"}}, "failed": {"refractive index": "an error in a change of 76%, against a bar of 3.5% and 18% for predicting no change"}}, "atoms_in_the_cell": {"C": 40, "N": 24, "Si": 36}, "density_g_per_cm3": 2.122, "youngs_modulus_gpa": 144.129, "mean_coordination": 3.26, "mean_bond_length_angstrom": 1.756, "formation_energy_ev_per_atom": 0.003, "pressure_gpa": -2.281, "bulk_modulus_gpa": 97.989, "shear_modulus_gpa": 57.428, "failures": [], "structure_from_the_learned_potential": {"cubic_cell_side_angstrom": 11.267, "positions_angstrom": {"C": [[7.805, 7.521, 9.538], [10.479, 10.084, 1.989], [0.682, 5.803, 7.884], [8.873, 2.918, 5.022], [1.763, 9.663, 2.31], [3.408, 1.45, 9.395], [6.475, 6.43, 10.926], [5.369, 4.908, 4.797], [8.102, 3.154, 3.873], [7.819, 8.718, 9.072], [0.168, 8.247, 6.418], [10.287, 10.022, 7.959], [5.718, 6.226, 7.009], [9.159, 0.2, 10.013], [10.82, 9.157, 7.081], [1.934, 3.81, 2.695], [0.374, 8.847, 11.05], [5.82, 10.924, 4.149], [7.479, 7.218, 3.646], [4.746, 1.39, 9.048], [6.395, 7.352, 6.719], [0.109, 5.419, 6.67], [5.384, 6.63, 0.246], [4.829, 5.42, 6.077], [5.784, 2.168, 9.738], [10.481, 4.285, 6.503], [2.849, 3.661, 3.485], [1.546, 5.056, 11.129], [8.601, 1.052, 10.754], [9.938, 3.909, 5.291], [8.203, 4.501, 3.226], [6.553, 0.472, 3.601], [6.924, 1.548, 7.189], [9.861, 9.162, 2.532], [5.915, 2.288, 11.097], [7.522, 6.324, 10.076], [2.743, 2.543, 10.1], [5.159, 10.06, 7.121], [4.317, 2.194, 5.359], [4.48, 7.972, 4.621]], "N": [[4.953, 8.259, 9.053], [4.046, 5.347, 9.339], [5.388, 2.755, 2.693], [9.821, 1.689, 7.438], [0.748, 2.397, 0.575], [2.092, 6.755, 4.793], [4.148, 4.282, 0.761], [8.404, 3.776, 8.701], [3.111, 6.636, 2.01], [10.115, 5.764, 10.25], [2.315, 9.008, 3.092], [0.504, 7.57, 0.615], [9.148, 6.581, 1.428], [2.56, 9.873, 8.974], [10.456, 6.606, 4.005], [10.199, 8.673, 10.655], [11.112, 3.49, 9.279], [8.404, 3.929, 0.245], [1.943, 0.04, 0.139], [10.58, 4.38, 2.152], [2.835, 7.606, 10.631], [2.973, 7.812, 7.216], [0.639, 0.879, 9.206], [4.332, 1.404, 6.211]], "Si": [[10.428, 0.465, 8.463], [8.994, 4.811, 1.587], [1.316, 7.515, 7.773], [2.011, 6.709, 0.594], [0.851, 2.381, 10.062], [9.375, 9.613, 9.478], [6.82, 2.976, 8.38], [8.447, 1.739, 6.375], [9.164, 7.462, 3.0], [3.802, 9.101, 8.05], [0.33, 5.121, 9.615], [6.627, 5.604, 3.545], [5.205, 9.647, 5.251], [0.76, 10.283, 0.931], [6.443, 7.864, 4.902], [2.417, 1.68, 0.62], [9.971, 3.314, 8.006], [10.165, 7.077, 0.135], [7.01, 2.061, 2.839], [4.633, 5.702, 1.698], [6.261, 8.674, 7.994], [7.651, 2.339, 0.483], [10.041, 4.936, 3.752], [2.153, 0.102, 9.607], [5.09, 4.815, 7.989], [3.042, 7.467, 3.525], [0.369, 6.778, 5.27], [5.395, 0.632, 7.468], [4.614, 2.657, 1.137], [8.641, 4.832, 10.058], [4.558, 3.484, 4.041], [0.748, 3.95, 1.323], [4.306, 6.989, 10.003], [1.677, 8.549, 9.727], [3.221, 4.319, 10.549], [3.535, 6.915, 5.856]]}}, "structure_relaxed_by_dft": {"cubic_cell_side_angstrom": 11.267, "positions_angstrom": {"C": [[7.821, 7.547, 9.531], [10.465, 10.117, 2.0], [0.693, 5.83, 7.868], [8.882, 2.921, 5.014], [1.75, 9.748, 2.36], [3.442, 1.447, 9.383], [6.5, 6.454, 10.921], [5.36, 4.868, 4.801], [8.083, 3.163, 3.869], [7.804, 8.754, 9.082], [0.144, 8.245, 6.433], [10.297, 10.009, 8.004], [5.715, 6.221, 6.996], [9.205, 0.24, 9.998], [10.801, 9.155, 7.119], [1.904, 3.825, 2.711], [0.376, 8.825, 11.087], [5.831, 10.936, 4.155], [7.432, 7.231, 3.622], [4.774, 1.401, 9.052], [6.426, 7.334, 6.692], [0.097, 5.438, 6.658], [5.391, 6.607, 0.228], [4.833, 5.408, 6.101], [5.807, 2.199, 9.739], [10.485, 4.298, 6.498], [2.816, 3.623, 3.499], [1.542, 5.043, 11.134], [8.616, 1.111, 10.751], [9.937, 3.925, 5.281], [8.18, 4.519, 3.225], [6.591, 0.457, 3.589], [6.975, 1.523, 7.229], [9.831, 9.178, 2.509], [5.909, 2.296, 11.112], [7.521, 6.335, 10.038], [2.769, 2.516, 10.147], [5.171, 10.034, 7.123], [4.279, 2.142, 5.377], [4.468, 7.959, 4.614]], "N": [[4.958, 8.228, 9.047], [4.017, 5.312, 9.332], [5.378, 2.757, 2.698], [9.866, 1.691, 7.411], [0.756, 2.388, 0.585], [2.064, 6.775, 4.798], [4.151, 4.288, 0.765], [8.448, 3.775, 8.685], [3.125, 6.627, 2.005], [10.119, 5.759, 10.255], [2.266, 8.968, 3.046], [0.511, 7.557, 0.635], [9.124, 6.585, 1.424], [2.572, 9.853, 8.998], [10.409, 6.631, 3.983], [10.225, 8.645, 10.664], [11.161, 3.495, 9.257], [8.355, 3.964, 0.233], [1.941, 0.036, 0.126], [10.553, 4.379, 2.136], [2.84, 7.575, 10.63], [2.965, 7.832, 7.222], [0.677, 0.889, 9.185], [4.324, 1.369, 6.248]], "Si": [[10.425, 0.483, 8.497], [8.95, 4.821, 1.581], [1.32, 7.545, 7.758], [2.019, 6.692, 0.606], [0.867, 2.376, 10.067], [9.343, 9.642, 9.56], [6.858, 2.982, 8.383], [8.476, 1.731, 6.36], [9.104, 7.484, 2.977], [3.819, 9.1, 8.056], [0.345, 5.139, 9.612], [6.591, 5.6, 3.532], [5.198, 9.652, 5.245], [0.73, 10.342, 0.937], [6.42, 7.877, 4.899], [2.415, 1.678, 0.641], [10.002, 3.31, 7.993], [10.159, 7.065, 0.149], [7.003, 2.062, 2.843], [4.669, 5.699, 1.699], [6.29, 8.632, 7.989], [7.655, 2.327, 0.464], [10.02, 4.951, 3.74], [2.177, 0.109, 9.586], [5.106, 4.813, 7.992], [3.04, 7.449, 3.521], [0.333, 6.79, 5.248], [5.457, 0.597, 7.497], [4.609, 2.663, 1.145], [8.638, 4.837, 10.038], [4.543, 3.472, 4.055], [0.732, 3.949, 1.322], [4.311, 6.951, 9.981], [1.696, 8.538, 9.754], [3.216, 4.299, 10.56], [3.53, 6.905, 5.866]]}}, "run_times": ["melt and quenches on learned NEPs in LAMMPS, and an anneal on PET-MAD-S 1.6, 6 runs (100 atoms): 2,132 to 2,225 s each on 4 vCPUs (Intel Xeon).", "r²SCAN+rVV10 relaxation in VASP, 6 runs (100 atoms): 353 to 634 s each on 16 vCPUs (AMD EPYC, Intel Xeon).", "r²SCAN response to a field in VASP, with no result, 2 runs: 62 to 67 s each on 16 vCPUs (AMD EPYC, Intel Xeon).", "r²SCAN+rVV10 elastic constants in VASP, 6 runs (100 atoms): 565 to 1,620 s each on 16 vCPUs (AMD EPYC, Intel Xeon).", "HSE06 levels in VASP, 4 runs (100 atoms): 88 to 743 s each on 16 vCPUs (AMD EPYC, Intel Xeon).", "r²SCAN optical spectrum in VASP, 4 runs (100 atoms): 388 to 779 s each on 16 vCPUs (AMD EPYC, Intel Xeon).", "r²SCAN response to a field in VASP, 2 runs (100 atoms): 1,414 to 2,354 s each on 16 vCPUs (AMD EPYC, Intel Xeon).", "r²SCAN response to a field in VASP (again, by damped steps, as the Born charges had missed their sum rule), 2 runs (100 atoms): 3,160 to 9,554 s each on 16 vCPUs (AMD EPYC, Intel Xeon).", "r²SCAN+rVV10 force constants in VASP, 2 runs (100 atoms): 374 to 510 s each on 16 vCPUs (AMD EPYC, Intel Xeon)."]}